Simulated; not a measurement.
{"formula": "YCr2Mn10", "space_group": "Cmcm", "property": "Bader charges", "method": {"name": "r²SCAN, with Bader's analysis of the density", "program": "our DFT code", "known_error": "In our tests on over 100 crystals, our DFT code's and VASP's mean charges of an element differed by 0.01 e in the median, and by about 0.3 e at most, in perchlorates, where our DFT code's match a calculation with all the electrons."}, "notes": ["Sites are numbered by element in the order of the structure's list, and are given only where an element's atoms differ by 0.05 e or more.", "A Bader charge is not an oxidation state: in a salt it's usually smaller, and in an alloy it also counts how the atoms share the space.", "Our own script averages the atoms' charges, and gives any maximum of the density on a bond between two like atoms of a non-metal or metalloid to those atoms.", "Electrons between the atoms, as in an electride, count as an atom's unless the density has a maximum there.", "The remaining notes are on the crystal's structure and ground state.", "r²SCAN puts the magnetic metals Cr, Fe and Co too low in energy beside many of their compounds, so one that has been made can seem unstable, most of all where that element is among its competing phases.", "r²SCAN can give a metal moments that are too large, or that the real one lacks, and can choose the wrong order.", "r²SCAN's large moments on Mn made several metals' volumes over 5% too large in our tests."], "caution": "The crystal's structure or ground state is in some doubt; see the notes after the results.", "structure": {"cell": {"a": 8.922, "b": 10.347, "c": 9.093}, "sites": [["Y", "4c", 0, 0.1205, 0.25], ["Cr", "8d", 0.25, 0.25, 0], ["Mn", "8e", 0.2262, 0, 0], ["Mn", "8f", 0, 0.163, 0.6023], ["Mn", "8f", 0, 0.385, 0.0807], ["Mn", "8g", 0.1519, 0.6381, 0.25], ["Mn", "8g", 0.2444, 0.3925, 0.25]], "relaxed_in": "r²SCAN", "starting_structure": "a calculated one from the Alexandria database"}, "values": {"mean_charges_e": {"Y": 1.64, "Cr": -0.11, "Mn": -0.14}, "charges_of_unlike_sites_e": {"Mn1": -0.19, "Mn2": -0.18, "Mn3": -0.01, "Mn4": 0.0, "Mn5": -0.32}, "mean_basin_volumes_Å3": {"Y": 15.9, "Cr": 15.4, "Mn": 16.3}}, "ground_state": {"method": "r²SCAN", "program": "our DFT code", "energy_above_hull_meV_per_atom": 82, "magnetic_order": "ferrimagnetic"}, "notes_on_the_results": {"notes": ["The remaining notes are on the crystal's structure and ground state.", "A non-collinear magnetic order, of which none was calculated, is likely to be lower."]}, "run_times": {"this_property": ["Our DFT code, r²SCAN single point with Bader charges (26 atoms, 240 k-points, spin-polarised): 4.2 min on 16 vCPUs (Intel Xeon)."]}}